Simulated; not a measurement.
{"formula": "ThMg3Rh4", "space_group": "R-3m", "property": "electric field gradients and quadrupole couplings", "method": {"name": "r²SCAN", "program": "dft", "known_error": "In our tests on 74 crystals, 83 quadrupole couplings of various elements lay typically 10% from the measured ones, and within 25% four times in five, though small ones can be far off."}, "notes": ["The gradients are for atoms at rest. Vzz is the tensor's principal value of largest size. A coupling is the size of eQVzz/h, for the isotope's tabulated quadrupole moment Q (Stone, IAEA, INDC(NDS)-0833, 2021). A site's number counts its element's sites in the structure's order.", "Spin–orbit coupling is left out, which can move the gradients at and beside Th. In our tests it moved some heavy elements' by next to nothing, and Bi's in Bi₂Se₃ by over half.", "We haven't compared a gradient at Th with measurement, so the known error doesn't cover it."], "caution": "Some of these results are doubtful; see the notes after them.", "structure": {"cell": {"a": 4.56, "c": 22.361}, "sites": [["Th", "3a", 0, 0, 0], ["Mg", "3b", 0, 0, 0.5], ["Mg", "6c", 0, 0, 0.2404], ["Rh", "6c", 0, 0, 0.123], ["Rh", "6c", 0, 0, 0.3789]], "relaxed_in": "r²SCAN", "starting_structure": "a calculated one from the Alexandria database"}, "values": {"sites": {"Th": {"Vzz_1e21_V_per_m2": 15.2, "asymmetry": 0.0, "isotope": "229Th", "quadrupole_coupling_size_MHz": 1145, "highest_NQR_line_MHz": 344}, "Mg1": {"Vzz_1e21_V_per_m2": -0.42, "asymmetry": 0.0, "Vzz_axis": "along c (towards a neighbouring Rh)", "isotope": "25Mg", "quadrupole_coupling_size_MHz": 2.01, "highest_NQR_line_MHz": 0.602}, "Mg2": {"Vzz_1e21_V_per_m2": 0.43, "asymmetry": 0.0, "Vzz_axis": "along c (towards a neighbouring Rh)", "isotope": "25Mg", "quadrupole_coupling_size_MHz": 2.07, "highest_NQR_line_MHz": 0.622}, "Rh1": {"Vzz_1e21_V_per_m2": 7.16, "asymmetry": 0.0}, "Rh2": {"Vzz_1e21_V_per_m2": -5.59, "asymmetry": 0.0}}}, "ground_state": {"method": "r²SCAN", "program": "dft", "energy_above_hull_meV_per_atom": 0, "magnetic_order": "none"}, "notes_on_the_results": {"notes": ["At Th, Rh1 and Rh2, a coarser mesh of k-points may change the gradient by up to a quarter, or by 0.04 × 10²¹ V/m² where it is small."]}, "run_times": {"this_property": ["r²SCAN single point with electric field gradients (8 atoms, 2,916 k-points): 6 s on 16 vCPUs (AMD EPYC).", "r²SCAN single point with electric field gradients (8 atoms, 1,372 k-points): 34 s on 4 vCPUs (Intel Xeon).", "Together these used 3.9 vCPU-minutes."]}}